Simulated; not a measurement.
{"formula": "Ti3Cu4Zn", "space_group": "P4/mmm", "property": "magnetic ground state among collinear orders", "method": {"name": "r²SCAN", "program": "dft", "known_error": "On metals with no moment on V to Ni or in an f shell in our tests, it told rightly whether a magnet has a net moment or is an antiferromagnet in 4 of 7, gave moments to 7 of 18 that have no magnetic order, and made weak magnets' moments several times too large. Its competing phases and elements may have used any of our builds. Put on one zero, their energies agreed within 0.13 meV per atom in nine of ten, but about one magnetic run in fifty ended in another state."}, "notes": ["The moments are spins alone, and a site's is that within a sphere whose radius is about 0.4 of its atom's shortest bond.", "A label such as Ti1 counts that element's sites, in the structure's order.", "The polarisation is averaged over about 0.1 eV.", "r²SCAN can give a metal moments that are too large, or that the real one lacks, and can choose the wrong order."], "caution": "Some of these results are doubtful; see the notes after them.", "values": {"magnetic_order": "ferromagnetic", "kind_of_order_is_decided_in_this_method": false, "net_moment_μB_per_formula_unit": 2.4, "magnetisation_T": 0.25, "site_moments_μB": {"Ti1": 0.87, "Ti2": 0.21, "Ti3": 0.56, "Cu": 0.06}, "spin_polarisation_at_fermi_level_percent": 26, "list_of_orders": [{"order": "parallel spins", "energy_meV_per_magnetic_atom": 0}, {"order": "spins opposed in none of the Ti1–Ti3 pairs at 2.90 Å, none of the Ti1–Ti1 pairs at 4.10 Å and all at 6.57 Å", "energy_meV_per_magnetic_atom": 3.3}, {"order": "spins opposed in 1/4 of the Ti1–Ti3 pairs at 2.90 Å, half of the Ti1–Ti1 pairs at 4.10 Å and none at 6.57 Å", "energy_meV_per_magnetic_atom": 28}]}, "structure": {"cell": {"a": 4.097, "c": 6.57}, "sites": [["Ti", "1a", 0, 0, 0], ["Ti", "1b", 0, 0, 0.5], ["Ti", "1c", 0.5, 0.5, 0], ["Cu", "4i", 0, 0.5, 0.2668], ["Zn", "1d", 0.5, 0.5, 0.5]], "relaxed_in": "r²SCAN", "starting_structure": "a calculated one from the Alexandria database"}, "ground_state": {"method": "r²SCAN", "program": "dft", "energy_above_hull_meV_per_atom": 65}, "notes_on_the_results": {"notes": ["By their coarse meshes of k-points, the list's energies can be several meV off.", "The magnetic order is undecided, since the lowest states are too close to rank with confidence. One of them has opposed spins and no net moment, and the values are for another.", "This is the lowest state found from 11 collinear starts. The list's distances and energies, per magnetic atom, are from rougher runs with fewer k-points, on the structure relaxed from parallel spins. With the full k-points, and relaxed only where that promised a gain, the best other state lies 2.7 meV per magnetic atom higher. The list leaves out further states, from +46 up. The atoms that count as magnetic here are 2/3 of the Ti."]}}